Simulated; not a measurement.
{"formula": "Rb2TlGaF6", "space_group": "Fm-3m", "property": "electric field gradients and quadrupole couplings", "method": {"name": "r²SCAN", "program": "dft", "known_error": "In our tests on 74 crystals, 83 quadrupole couplings of various elements lay typically 10% from the measured ones, and within 25% four times in five, though small ones can be far off."}, "notes": ["The gradients are for atoms at rest. Vzz is the tensor's principal value of largest size.", "Spin–orbit coupling is left out, which can move the gradients at and beside Tl. In our tests it moved some heavy elements' by next to nothing, and Bi's in Bi₂Se₃ by over half.", "The remaining notes are on the crystal's structure and ground state.", "Without spin–orbit coupling, the gap in r²SCAN of a halide of Tl or Pb is typically about 10% too narrow.", "With spin–orbit coupling a gap in r²SCAN is usually too narrow, so it needn't be nearer the real one than the gap without."], "caution": "The crystal's structure or ground state is in some doubt; see the notes after the results.", "values": {"sites": {"Rb": {"Vzz_1e21_V_per_m2": 0.0}, "Tl": {"Vzz_1e21_V_per_m2": 0.0}, "Ga": {"Vzz_1e21_V_per_m2": 0.0}, "F": {"Vzz_1e21_V_per_m2": 8.25, "asymmetry": 0.0, "Vzz_axis": "along ⟨100⟩ (towards a neighbouring Ga)"}}}, "structure": {"cell": {"a": 9.012}, "sites": [["Rb", "8c", 0.25, 0.25, 0.25], ["Tl", "4a", 0, 0, 0], ["Ga", "4b", 0.5, 0.5, 0.5], ["F", "24e", 0.2897, 0, 0]], "relaxed_in": "r²SCAN", "starting_structure": "a calculated one from the Materials Project"}, "ground_state": {"method": "r²SCAN", "program": "dft", "energy_above_hull_meV_per_atom": 17, "magnetic_order": "none"}, "notes_on_the_results": {"notes": ["Among the atoms of F, Vzz lies along 3 different directions.", "By Löwdin's projections, F's p orbital along the axis of Vzz holds 1.80 electrons, and the two across it 1.94 each on average. These counts move charge from anions to cations, so they compare only between sites with like neighbours, and to about 0.03 electron. In our tests an imbalance of under 0.2 electron followed the gradient poorly.", "The remaining notes are on the crystal's structure and ground state.", "Another structure of this formula, one built by analogy with a form of Rb₂KGaF₆, in space group I4/m, lies 17 meV per atom below the crystal."]}, "run_times": {"this_property": ["r²SCAN single point with electric field gradients (10 atoms, 6×6×6 k-mesh): 8 s on 4 vCPUs (Intel Xeon).", "r²SCAN single point (10 atoms, 6×6×6 k-mesh): 6 s on 4 vCPUs (Intel Xeon).", "Together these used 56 vCPU-seconds."]}}